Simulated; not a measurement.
{"formula": "La3AgGeS7", "space_group": "P6_3", "property": "barrier to an ion's migration", "of": {"ion": "Ag", "charge": 1, "mechanism": "interstitial", "path": "the easiest that leads in all three directions"}, "method": {"name": "r²SCAN in a supercell, on paths from nudged elastic bands in the learned potential PET-MAD", "program": "The DFT code, with UPET 0.3.1 and ASE 3.30 for the paths", "known_error": "For insulators' own interstitials we have compared only four barriers with measurements, and plain r²SCAN was 0.2 to 0.4 eV too low for F in three fluorites, and 0.06 for Ag in AgBr."}, "notes": ["The barrier is the least energy, above the lowest form of one isolated interstitial, at which the hops that were found join into one network in three directions. The energy to make the interstitial, its binding to other defects, and zero-point motion are left out.", "The supercell has 48 atoms and repeats every 10.5 Å, with the crystal's lattice held. The interstitial is made by adding Ag⁺, against a uniform background charge, so no polaron goes with it.", "The potential's own figures, the hops' lengths and the size corrections come from structures that the learned potential PET-MAD relaxed and DFT didn't. The potential was trained on r²SCAN, and has no notion of charge.", "Each energy has its own size correction, for the strain between the defect and its periodic copies, which the potential finds in a cell of 288 atoms.", "The search follows a limited number of forms and hops, and can miss a lower path.", "Fixed settings of the search for hops, unless a run says otherwise: BFGS relaxes the defect's forms to 0.015 eV/Å or for 150 steps, whichever comes first. Each hop is first relaxed halfway along, in up to 5 of the roomiest ways past the atoms in between. Only hops that may bear on a barrier, and a few more, get a band, by one of those ways. Another way gets one only if its middle lies below that band's top, so a lower way can be missed. A band starts with 5 to 9 images between its ends, and has springs of 1 eV/Å² and the improved tangent. FIRE moves it to 0.3 eV/Å or for 25 steps, and then, with its top image climbing and looser limits for the others, to 0.04 eV/Å or for 80 steps. A band that passes a resting place is split there. A top image that hasn't settled is then moved on its own, by BFGS. A hop is given up if its ends relax to other places, if over 0.12 eV/Å is left on its top image, or if an atom jumps over 2.2 Å between images. In a larger cell BFGS relaxes each form and saddle to 0.01 eV/Å or for 110 steps, with a saddle kept from moving along its unstable mode, or along its band if none is found. It counts as lost there if its fastest atom's distance to one of its 4 nearest neighbours changes by over 0.3 Å. Any band still running 120 minutes into the search is stopped, and so is any relaxation at 180 minutes.", "Fixed settings of the denser bands in PET-MAD: up to 12 hops that still have no saddle, and may decide the easiest path or the barrier that was asked for, get such bands from two starts, and keep the lower. Those have 7 to 35 images between their ends, whatever number the run has set, and springs of 5 eV/Å². FIRE moves them whole for up to 250 steps, and only then do their top images climb, by BFGS. They are given up 220 minutes into the search, and in this potential the search's other two limits on time are 180 minutes longer than usual.", "Fixed settings of DFT's correction of a hop: it takes up to 10 quasi-Newton steps, which start from the potential's force constants and move no atom over 0.2 Å. They end once the next is predicted to change the energy by under 0.02 eV, or 0.06 after the last that is allowed, and that change is added. A saddle whose first forces reach 0.15 eV/Å (rms) is also tested by a step off it, if any step is left.", "The remaining notes are on the crystal's structure and ground state.", "r²SCAN puts Cu's and Ag's filled d levels too high, so such a compound's gap is typically 0.6 to 1.1 eV too narrow, and can close."], "caution": "Some of these results are doubtful; see the notes after them.", "values": {"barrier_in_all_three_directions_eV": 0.6, "hops_calculated_in_DFT": [{"between": "form A and form C", "length_Å": 2.98, "saddle_above_the_lowest_form_eV": 0.6}], "energy_above_the_lowest_form_eV": {"form A": 0.0, "form B": 0.03}, "neighbours_of_the_moving_ion": {"at_the_limiting_saddle": "2 S at 2.32 to 2.39 Å and 1 Ge at 2.64 Å", "nearest_other_atom_there": "La at 2.86 Å", "nearest_S_there_had_they_not_moved": "1.99 to 2.03 Å"}, "size_correction_in_the_barrier_eV": -0.01, "by_the_learned_potential_alone": {"barrier_in_all_three_directions_eV": 0.56, "energies_along_the_limiting_hop_without_size_correction_eV": [0.0, 0.18, 0.42, 0.57, 0.45, 0.26, 0.17], "limiting_hop_bows_by_Å": 0.2}}, "structure": {"cell": {"a": 10.502, "c": 5.877}, "sites": [["Ag", "2a", 0, 0, 0], ["La", "6c", 0.1238, 0.359, 0.0424], ["Ge", "2b", "1/3", "2/3", 0.6284], ["S", "2b", "1/3", "2/3", 0.2566], ["S", "6c", 0.0908, 0.2646, 0.5275], ["S", "6c", 0.1114, 0.5892, 0.7787]], "relaxed_in": "r²SCAN", "starting_structure": "a calculated one from the Materials Project"}, "ground_state": {"method": "r²SCAN", "program": "dft", "energy_above_hull_meV_per_atom": 0, "magnetic_order": "none"}, "notes_on_the_results": {"notes": ["As the potential relaxes it, without DFT, the interstitial can rest in several forms. Form A is at (0.11, 0.64, 0.36), with 4 S at 2.47 to 2.65 Å, 1 Ge at 3.00 Å and 2 La at 3.04 to 3.10 Å. Form B, which is 0.02 eV higher, is at (0.07, 0.62, 0.16), with 4 S at 2.40 to 2.61 Å and 3 La at 2.92 to 3.27 Å. Form C, which is 0.16 eV higher, is at (0.11, 0.52, 0.40), with 4 S at 2.37 to 2.62 Å, 1 Ge at 2.81 Å and 2 La at 3.07 to 3.49 Å.", "The path also needs 3 other kinds of hop, with lower saddles, which this calculation left to the potential.", "On the potential's interstitial and saddle, r²SCAN found forces of 0.11 eV/Å (rms). Relaxing them in r²SCAN moved atoms by up to 0.20 Å. That took 1 step for the interstitial and 1 step for the saddle.", "Of 10 candidate hops, the potential has a finished band for 7. The search dropped 3 of the 10 beforehand, for lying over about 5 eV halfway or for sliding to another resting place. With no correction for the cell's size, it has the limiting hop's top at 0.57 eV. The lowest hops that this calculation left to the potential are one from form A to form B, of 1.25 Å, with its top at 0.12 eV; one from form A to form C, of 1.32 Å, at 0.18 eV; one from form B to form C, of 2.22 Å, at 0.22 eV.", "The easiest path, which crosses the crystal along c, takes 0.30 eV, by a calculation that rests partly on structures which only the potential relaxed.", "In the supercell the potential has 0.22 eV for the saddle that limits its own easiest path, and on the same structures, with no atom moved, a second potential, PET-OMat, has 0.22 eV."]}, "run_times": {"this_property": ["The learned potential PET-MAD, relaxations and nudged elastic bands for an interstitial's hops, then single points of the smaller cell in PET-OMat (49 atoms, at least 7 paths, minima and saddles relaxed again with 289 atoms): 6.2 min on 16 vCPUs (AMD EPYC).", "The learned potential PET-MAD, finite-difference Hessian to precondition DFT's steps, 3 runs (49 atoms): 35 to 37 s each on 4 vCPUs (AMD EPYC), summing to 1.8 min.", "r²SCAN single point, 2 runs (49 atoms, 1 k-point, charged cell): 22 to 23 s each on 4 vCPUs (AMD EPYC).", "r²SCAN single point, 4 runs (49 atoms, 1 k-point, charged cell): 12 to 20 s each on 4 vCPUs (AMD EPYC), summing to 67 s.", "Together these used 1.9 vCPU-hours."]}}